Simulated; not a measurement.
{"formula": "Mn2FeGe5", "space_group": "P-4n2", "property": "phonon spectrum", "method": {"name": "harmonic phonons by finite displacements in r²SCAN", "program": "The DFT code for the forces and phonopy 4.13 for the interpolation, with our own scripts for the force constants and sums", "known_error": "In our tests on crystals that r²SCAN makes magnetic metals, the highest optical frequency at Γ, without any longitudinal shift, was typically 4% from the measured one and at worst 19% (12 crystals), but it gave a stable ferromagnet (hcp Co) a large imaginary mode in two programs."}, "notes": ["The force constants are from frozen waves at 6 distinct wavevectors, on a superlattice that is at least 11 Å across.", "The electrons are smeared by 0.15 eV, which weakens any anomaly that comes from the Fermi surface.", "The sums over the modes are given whether or not the crystal survives to each temperature, and leave out anharmonicity, thermal expansion, the electrons' part and the spins' part.", "The forces are those of its calculated ferrimagnetic order at 0 K.", "The k-points can move a metal's low modes far: in our tests a denser mesh raised one by half in one metal, and made a large imaginary one real in another.", "An instability that the Fermi surface causes between the calculated wavevectors could be missed, as could a weak one to a uniform strain.", "The Debye temperature is that of a Debye spectrum with the same mean frequency, and can lie far from the usual one, which rests on the sound waves.", "The dispersion's lines are in the reciprocal axes of the conventional cell, and run from Γ up to the wave that doubles the primitive cell. A point with * is interpolated, which is least sure for the lowest branches, and can make a real mode imaginary. Only the lowest and the highest modes are listed, and … stands for the rest.", "The remaining notes are on the crystal's structure and ground state.", "r²SCAN puts the magnetic metals Cr, Fe and Co too low in energy beside many of their compounds, so one that has been made can seem unstable, most of all where that element is among its competing phases.", "r²SCAN can give a metal moments that are too large, or that the real one lacks, and can choose the wrong order."], "caution": "Some of these results are doubtful; see the notes after them.", "structure": {"cell": {"a": 5.753, "c": 13.987}, "sites": [["Mn", "2a", 0, 0, 0], ["Mn", "2c", 0, 0.5, 0.25], ["Mn", "4e", 0, 0, 0.33], ["Fe", "4h", 0, 0.5, 0.5865], ["Ge", "4f", 0.3241, 0.1759, 0.25], ["Ge", "8i", 0.1604, 0.2704, 0.4485], ["Ge", "8i", 0.1638, 0.8041, 0.1507]], "relaxed_in": "r²SCAN", "starting_structure": "a calculated one from the Materials Project"}, "values": {"has_imaginary_modes": false, "highest_frequency_cm-1": 330, "optical_frequencies_at_gamma_cm-1": [16, 56, 56, 59, 59, 64, 64, 89, 99, 102, 102, 108, 110, 113, 117, 117, 118, 122, 124, 124, 134, 134, 135, 137, 138, 138, 141, 142, 142, 147, 147, 148, 148, 151, 156, 156, 157, 157, 159, 160, 160, 166, 166, 167, 174, 178, 179, 186, 186, 189, 191, 192, 194, 194, 195, 195, 198, 200, 200, 201, 202, 202, 203, 214, 214, 218, 218, 221, 224, 232, 232, 233, 245, 246, 256, 256, 262, 262, 267, 268, 268, 268, 269, 286, 286, 286, 288, 297, 297, 319, 319, 330, 330], "frequencies_at_zone_boundary_cm-1": {"Z": [33, 33, 39, 39, 53, 53, 62, 62, 64, 64, 88, 88, 104, 104, 107, 107, 116, 116, 120, 120, 122, 122, 129, 129, 135, 135, 139, 139, 141, 141, 142, 142, 148, 148, 148, 148, 151, 151, 157, 157, 159, 159, 165, 165, 166, 166, 169, 169, 177, 177, 183, 183, 186, 186, 192, 192, 193, 193, 198, 198, 201, 201, 206, 206, 208, 208, 214, 214, 218, 218, 220, 220, 231, 231, 234, 234, 258, 258, 258, 258, 267, 267, 270, 270, 273, 273, 282, 282, 290, 290, 298, 298, 319, 319, 330, 330], "X": [51, 51, 64, 64, 74, 74, 86, 86, 88, 88, 96, 96, 102, 102, 107, 107, 112, 112, 113, 113, 122, 122, 128, 128, 130, 130, 135, 135, 137, 137, 142, 142, 147, 147, 151, 151, 156, 156, 158, 158, 163, 163, 165, 165, 168, 168, 176, 176, 181, 181, 182, 182, 188, 188, 189, 189, 195, 195, 200, 200, 201, 201, 204, 204, 209, 209, 216, 216, 222, 222, 232, 232, 235, 235, 240, 240, 247, 247, 254, 254, 256, 256, 270, 270, 277, 277, 291, 291, 294, 294, 315, 315, 317, 317, 319, 319], "R": [51, 51, 64, 64, 75, 75, 87, 87, 88, 88, 94, 94, 102, 102, 106, 106, 108, 108, 114, 114, 123, 123, 125, 125, 131, 131, 136, 136, 140, 140, 142, 142, 149, 149, 152, 152, 154, 154, 161, 161, 162, 162, 164, 164, 166, 166, 175, 175, 180, 180, 182, 182, 186, 186, 189, 189, 195, 195, 198, 198, 203, 203, 206, 206, 212, 212, 215, 215, 222, 222, 230, 230, 238, 238, 240, 240, 248, 248, 250, 250, 256, 256, 270, 270, 277, 277, 292, 292, 295, 295, 316, 316, 317, 317, 318, 318], "M": [56, 56, 59, 59, 72, 72, 80, 80, 97, 97, 97, 97, 102, 102, 104, 104, 111, 111, 113, 113, 121, 121, 123, 123, 132, 132, 135, 135, 139, 139, 142, 142, 150, 150, 153, 153, 154, 154, 155, 155, 164, 164, 164, 164, 166, 166, 175, 175, 183, 183, 188, 188, 192, 192, 194, 194, 195, 195, 205, 205, 207, 207, 208, 208, 219, 219, 222, 222, 225, 225, 226, 226, 240, 240, 240, 240, 256, 256, 264, 264, 265, 265, 268, 268, 270, 270, 273, 273, 284, 284, 297, 297, 321, 321, 327, 327], "A": [56, 56, 59, 59, 72, 72, 77, 84, 90, 99, 99, 101, 101, 101, 103, 105, 110, 113, 114, 114, 122, 122, 126, 126, 127, 129, 129, 134, 134, 143, 143, 148, 150, 151, 153, 153, 153, 153, 154, 154, 163, 163, 164, 167, 167, 169, 172, 177, 180, 185, 185, 186, 191, 193, 194, 194, 201, 201, 201, 202, 202, 205, 208, 212, 214, 219, 221, 221, 227, 227, 228, 229, 235, 240, 240, 246, 251, 261, 263, 264, 264, 264, 269, 269, 270, 270, 271, 275, 283, 284, 297, 297, 321, 322, 327, 327]}, "dispersion_cm-1": {"(ζ, 0, 0)": {"ζ = 0": [0, 0, 0, 16, 56, 56, 59, 59, 64, 64, 89, 99, 101, 101, 108, 110, 113, 117, 117, 118, 122, 124, 124, "…", 286, 286, 288, 297, 297, 319, 319, 330, 330], "ζ = 1/4*": [35, 46, 51, 58, 58, 67, 68, 70, 72, 78, 90, 99, 102, 103, 106, "…", 305, 318, 319, 326, 326], "ζ = 1/2": [51, 51, 64, 64, 74, 74, 86, 86, 88, 88, 96, 96, 102, 102, 107, 107, 112, 112, 113, 113, 122, 122, 128, 128, 130, 130, 135, 135, 137, 137, "…", 291, 291, 294, 294, 315, 315, 317, 317, 319, 319]}, "(ζ, ζ, 0)": {"ζ = 0": [0, 0, 0, 16, 56, 56, 59, 59, 64, 64, 89, 99, 101, 101, 108, 110, 113, 117, 117, 118, 122, 124, 124, "…", 286, 286, 288, 297, 297, 319, 319, 330, 330], "ζ = 1/4*": [40, 55, 56, 63, 64, 65, 70, 73, 88, 90, 94, 99, 100, 102, 104, "…", 315, 316, 318, 321, 329], "ζ = 1/2": [56, 56, 59, 59, 72, 72, 80, 80, 97, 97, 97, 97, 102, 102, 105, 105, 111, 111, 113, 113, 121, 121, 123, 123, 132, 132, 135, 135, 139, 139, "…", 273, 273, 284, 284, 297, 297, 321, 321, 327, 327]}, "(0, 0, ζ)": {"ζ = 0": [0, 0, 0, 16, 56, 56, 59, 59, 64, 64, 89, 99, 101, 101, 108, 110, 113, 117, 117, 118, 122, 124, 124, "…", 286, 286, 288, 297, 297, 319, 319, 330, 330], "ζ = 1/4*": [18, 18, 27, 50, 50, 56, 61, 61, 65, 65, 76, 100, 104, 104, 106, 107, 114, 117, 117, 123, 123, 123, 126, "…", 284, 284, 295, 298, 298, 319, 319, 330, 330], "ζ = 1/2": [33, 33, 39, 39, 53, 53, 62, 62, 64, 64, 88, 88, 104, 104, 107, 107, 116, 116, 120, 120, 122, 122, 129, 129, 135, 135, 139, 139, 141, 141, "…", 282, 282, 290, 290, 298, 298, 319, 319, 330, 330]}}, "density_of_states": {"bin_width_cm-1": 20, "percent_of_modes": [0, 0, 3, 5, 5, 8, 9, 12, 10, 10, 10, 6, 5, 7, 4, 3, 2]}, "mean_frequency_cm-1": 181, "mean_frequency_by_element_cm-1": {"Mn": 221, "Fe": 207, "Ge": 159}, "debye_temperature_of_the_mean_frequency_K": 347, "widest_gap_cm-1": 0, "zero_point_energy_meV_per_atom": 33.6, "vibrational_free_energy_meV_per_atom": {"50 K": 33, "100 K": 30, "200 K": 13, "298 K": -15, "600 K": -142, "1000 K": -371}, "vibrational_entropy_J_per_K_mol_atoms": {"50 K": 2.6, "100 K": 9.7, "200 K": 22.5, "298 K": 31.5, "600 K": 48.3, "1000 K": 60.9}, "isochoric_heat_capacity_J_per_K_mol_atoms": {"50 K": 6.0, "100 K": 14.8, "200 K": 21.4, "298 K": 23.2, "600 K": 24.5, "1000 K": 24.8}, "isochoric_specific_heat_at_298_K_J_per_g_K": 0.351, "mean_on_site_force_constant_N_per_m": {"Mn": 173, "Fe": 152, "Ge": 127}, "rms_displacement_along_one_axis_at_298_K_Å": {"Mn": 0.071, "Fe": 0.07, "Ge": 0.088}, "rms_displacement_along_one_axis_at_0_K_Å": {"Mn": 0.04, "Fe": 0.04, "Ge": 0.042}, "rms_displacement_by_axis_at_298_K_Å": {"Mn": {"c": 0.076, "perpendicular to c": 0.067}, "Fe": {"c": 0.073, "perpendicular to c": 0.069}, "Ge": {"c": 0.093, "perpendicular to c": 0.085}}}, "ground_state": {"method": "r²SCAN", "program": "dft", "energy_above_hull_meV_per_atom": 165, "magnetic_order": "ferrimagnetic"}, "notes_on_the_results": {"notes": ["The zone's boundary is listed only where a wave doubles the cell. The softest mode there has 72% of its kinetic energy on Ge, 18% on Mn and 10% on Fe, and moves the atoms mostly perpendicular to c. Ge moves furthest.", "The spectrum has no gap wider than 6 cm⁻¹.", "It's calculated as a metal, without LO–TO splitting, so if the real crystal has a gap, the top of each band of modes may be too low."]}, "run_times": {"this_property": ["r²SCAN single point, 117 runs (spin-polarised): from 1.7 min (32 atoms, 128 k-points) to 14 min (64 atoms, 64 k-points) on 16 vCPUs, summing to 14 h.", "phonopy, phonon spectrum and thermal properties from given force constants (32 atoms): 2 s on 4 vCPUs (AMD EPYC).", "phonopy, phonon density of states from given force constants (32 atoms): 2 s on 4 vCPUs (AMD EPYC).", "phonopy, phonon dispersion from given force constants (32 atoms): 2 s on 4 vCPUs (AMD EPYC).", "Together these used 229 vCPU-hours."]}}